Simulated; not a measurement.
{"material": "amorphous SiO₂/largely crystalline HfO₂ with an oxide layer of 75% Zr and 25% Hg", "family": "dipole layers between amorphous silica and largely crystalline hafnia", "design": {"dopant": "Zr", "codopant": "Hg", "share": 25}, "added_cations_1e14_per_cm2": {"Hg": 1.81, "Zr": 5.44}, "method": "Learned potentials made this structure. NEP89 quenched the two films, and PET-MAD relaxed them, and then, with every mass set to 25 u, melted the middle of the stack at 5000 K, held it at 3200 K for 4.5 ps, cooled it to 1400 K in 9 ps and then to 100 K, and relaxed it. r²SCAN at 500 eV (PAW, Γ point, dipole correction) then relaxed it for up to 12 steps, towards 0.12 eV/Å. Atoms tagged 0 stayed where the potentials put them, and those tagged 2 moved as one body. The undoped stacks' and crystalline oxides' values were calculated beforehand in the DFT code, with the same PAW files. A threshold shift is the vacuum step of a blank, which is the same stack with a layer of HfO₂, less this stack's.", "check_against_measurements": "This method missed its check: for six elements, differences between mean shifts were 0.32 V off, where 0.25 was allowed and predicting no change gives 0.44. That supports a large change's direction, and not its size. The other quantities are unchecked. No measured shift was compared for Hg. No measured shift was compared for Zr.", "limits": "There is no silicon channel, gate metal or fixed charge, and the layer was put at the interface by hand. The potentials have no explicit long-range electrostatics. PET-MAD's energies favour large dipoles more than r²SCAN's do, so it probably exaggerates differences between layers. The slab's free faces can set its gap. The melt's height is fixed by an assumed volume for each oxide, which the added thickness mostly repeats.", "note": "This is one small glass. Its step scatters from glass to glass by 0.6 to 1.2 V, depending on the layer, so only the mean of many is a prediction. A state's shares are as the DFT code divides it among the atoms, and another division would give other shares.", "zero_of_the_shifts": "The blank only adds HfO₂ to HfO₂, which should shift nothing, yet its vacuum step lies 0.26 ± 0.05 V from that of the stack with no layer, for an unknown cause. So the zero of these shifts is unsure by about that much, and those from the blank were mostly more negative than the measured ones.", "threshold_shift_of_all_cells_V": {"mean": -0.465, "standard_error": 0.078, "cells": 104, "mean_from_the_stack_with_no_layer": -0.166}, "r2SCAN": {"vacuum_step_hafnia_less_silica_eV": -1.558, "slab_gap_eV": 3.786, "highest_filled_state_shares": {"O": 0.9, "Si": 0.03, "Hf": 0.0, "Zr": 0.0, "Hg": 0.06}, "lowest_empty_state_shares": {"O": 0.48, "Si": 0.04, "Hf": 0.01, "Zr": 0.1, "Hg": 0.37}, "threshold_shift_V": 0.176, "largest_force_left_eV_per_angstrom": 0.071, "dopants": {"Hg": {"effective_coordination_number": 2.04, "oxygen_bond_angstrom": 2.025, "share_of_its_oxygens_on_Si": 0.75, "share_of_its_oxygens_on_Hf": 0.0}, "Zr": {"effective_coordination_number": 4.67, "oxygen_bond_angstrom": 2.039, "share_of_its_oxygens_on_Si": 0.39, "share_of_its_oxygens_on_Hf": 0.52}}, "Si_O_Si_bridges": 42, "oxygens_on_one_Si": 12, "O_O_bonds": 0}, "structure_from_the_learned_potentials": {"cell_angstrom": [10.5, 10.5, 29.0], "elements": "O O O O O O O O Si O Si O O O Si O Si O O Si O Si O O Si Si Si O O O Si O O O Si O Si O O O Si O O O O O O O O Si Si Si Si O Si O O O O Si O O Si O Si O Si O O O Si Si Hf O O Hf Hf O O O O Hf O O O O O Hf O Hf O O O O Hf O O Hf O Hf O Hf O O O O O O Hf O O O O Hf Hf Hf O Hf O O Hf O O O Hf O Hf O O O Hf Hf O O Hf O Hf O O O Hf O Hf O O O O Zr O O Zr O Zr O Zr Hg O O O Zr O O Zr O Hg O", "tags": "0010101011011011001010000001111001010101011010001010001011110011101010112121222212122121111211212112121222112222121121221121221221221121111212111111111111111111111111", "positions_angstrom": [[5.346, 7.885, 5.436], [6.791, 5.822, 5.837], [6.635, 0.69, 10.413], [0.037, 2.566, 6.652], [7.904, 4.376, 12.206], [3.437, 4.273, 8.071], [10.441, 3.571, 11.735], [1.665, 0.792, 5.684], [3.85, 8.729, 11.378], [5.365, 3.908, 11.53], [1.586, 2.216, 6.446], [7.179, 4.709, 9.713], [0.051, 8.236, 11.021], [2.336, 8.826, 7.183], [7.407, 10.233, 9.37], [1.61, 3.687, 9.629], [7.77, 0.373, 6.285], [4.191, 5.452, 5.813], [6.282, 6.383, 11.382], [1.474, 7.513, 7.659], [9.897, 5.456, 13.524], [8.383, 5.905, 6.106], [7.542, 0.557, 7.881], [5.347, 9.317, 7.633], [9.937, 8.491, 5.896], [5.214, 8.133, 8.747], [2.143, 9.734, 5.822], [1.902, 1.506, 12.474], [5.078, 8.47, 12.38], [4.128, 8.162, 9.886], [10.18, 9.819, 10.908], [5.153, 6.782, 7.832], [8.458, 3.424, 7.972], [3.54, 10.293, 11.364], [2.932, 2.97, 8.886], [6.263, 0.967, 16.394], [5.375, 6.476, 6.235], [9.149, 8.526, 14.652], [8.534, 5.994, 7.732], [2.518, 7.907, 11.776], [9.028, 3.075, 6.474], [7.754, 8.298, 12.402], [9.842, 5.037, 9.701], [8.937, 9.77, 5.986], [1.231, 5.776, 11.278], [9.098, 7.178, 5.36], [3.725, 9.862, 5.381], [1.899, 6.135, 6.879], [8.979, 10.034, 9.869], [8.52, 4.809, 8.842], [6.354, 7.482, 12.553], [2.922, 4.879, 6.64], [5.168, 9.394, 6.004], [10.449, 7.977, 7.351], [8.517, 9.348, 13.364], [0.84, 8.941, 5.117], [6.683, 8.702, 9.42], [1.022, 0.18, 10.49], [9.656, 10.183, 12.482], [2.408, 0.916, 11.075], [6.382, 10.398, 5.571], [2.355, 1.893, 7.833], [1.359, 7.309, 10.809], [3.303, 1.961, 10.129], [6.68, 4.82, 11.231], [8.192, 1.866, 5.777], [5.789, 2.302, 15.498], [2.261, 3.598, 5.849], [1.687, 7.28, 9.228], [8.988, 4.465, 5.622], [0.59, 4.476, 10.553], [9.349, 4.074, 12.866], [4.002, 2.449, 23.457], [9.364, 9.052, 17.808], [2.713, 4.202, 23.827], [5.574, 7.89, 18.358], [1.336, 4.201, 22.358], [0.214, 9.451, 22.061], [7.994, 5.944, 21.867], [7.988, 9.446, 21.866], [4.107, 4.326, 19.69], [3.999, 9.449, 23.458], [3.986, 5.443, 14.993], [5.467, 5.95, 22.06], [5.153, 7.699, 23.879], [6.83, 4.272, 20.208], [2.74, 9.449, 21.875], [5.698, 4.045, 18.461], [4.119, 7.685, 19.856], [0.288, 7.733, 18.578], [6.897, 2.43, 18.476], [7.958, 7.698, 23.819], [6.904, 0.64, 20.237], [4.208, 2.03, 15.27], [1.336, 7.702, 22.359], [6.9, 9.645, 18.204], [2.708, 0.699, 23.829], [2.865, 9.548, 19.724], [1.577, 7.787, 20.254], [4.004, 5.949, 23.455], [9.789, 2.622, 18.14], [6.588, 4.2, 22.352], [9.424, 0.581, 19.552], [10.399, 7.702, 23.883], [5.155, 4.2, 23.88], [2.71, 7.702, 23.831], [1.881, 4.163, 17.041], [1.586, 4.116, 20.139], [9.247, 9.449, 23.45], [2.744, 5.953, 21.874], [0.217, 2.451, 22.061], [5.463, 9.451, 22.062], [4.174, 0.741, 20.037], [9.249, 2.45, 23.451], [5.582, 0.75, 18.559], [0.064, 0.595, 17.739], [5.15, 0.7, 23.882], [2.911, 2.324, 19.744], [7.957, 0.702, 23.815], [10.397, 0.7, 23.879], [0.317, 4.274, 18.561], [9.38, 7.696, 20.036], [7.96, 4.202, 23.828], [6.832, 7.732, 20.059], [6.58, 0.701, 22.35], [7.991, 2.458, 21.867], [8.252, 9.423, 19.736], [0.22, 5.952, 22.066], [10.402, 4.198, 23.881], [1.748, 6.211, 18.354], [1.334, 0.701, 22.357], [9.249, 5.948, 23.453], [1.701, 3.222, 14.644], [9.68, 5.936, 18.194], [6.583, 7.701, 22.349], [4.351, 9.555, 18.181], [3.055, 6.037, 19.853], [8.118, 5.745, 15.799], [1.684, 0.687, 20.322], [2.742, 2.447, 21.876], [8.172, 5.93, 19.714], [5.464, 2.451, 22.062], [8.408, 2.394, 19.763], [9.347, 4.232, 20.039], [6.343, 7.95, 16.42], [6.7, 5.86, 18.187], [6.269, 6.68, 13.941], [0.619, 1.819, 13.971], [6.434, 2.526, 14.037], [1.408, 9.468, 18.248], [9.654, 6.605, 15.064], [5.923, 3.793, 16.322], [2.569, 2.345, 16.288], [7.467, 10.267, 14.155], [2.6, 5.884, 16.396], [4.49, 4.485, 13.269], [1.176, 0.932, 15.774], [0.926, 6.903, 15.983], [9.137, 0.661, 16.347], [6.148, 6.032, 15.824], [4.317, 6.329, 17.469], [1.734, 1.865, 18.152], [7.724, 9.893, 16.183], [4.282, 2.386, 18.056], [6.54, 1.482, 12.268], [9.383, 2.811, 13.863]]}, "structure_after_r2SCAN": {"cell_angstrom": [10.5, 10.5, 29.0], "elements": "O O O O O O O O Si O Si O O O Si O Si O O Si O Si O O Si Si Si O O O Si O O O Si O Si O O O Si O O O O O O O O Si Si Si Si O Si O O O O Si O O Si O Si O Si O O O Si Si Hf O O Hf Hf O O O O Hf O O O O O Hf O Hf O O O O Hf O O Hf O Hf O Hf O O O O O O Hf O O O O Hf Hf Hf O Hf O O Hf O O O Hf O Hf O O O Hf Hf O O Hf O Hf O O O Hf O Hf O O O O Zr O O Zr O Zr O Zr Hg O O O Zr O O Zr O Hg O", "tags": "0010101011011011001010000001111001010101011010001010001011110011101010112121222212122121111211212112121222112222121121221121221221221121111212111111111111111111111111", "positions_angstrom": [[5.346, 7.885, 5.436], [6.791, 5.822, 5.837], [6.685, 0.695, 10.413], [0.037, 2.566, 6.652], [7.925, 4.431, 12.122], [3.437, 4.273, 8.071], [10.474, 3.614, 11.799], [1.665, 0.792, 5.684], [3.866, 8.746, 11.376], [5.349, 4.048, 11.468], [1.586, 2.216, 6.446], [7.15, 4.73, 9.658], [0.102, 8.298, 11.02], [2.336, 8.826, 7.183], [7.43, 10.233, 9.358], [1.607, 3.656, 9.653], [7.77, 0.373, 6.285], [4.191, 5.452, 5.813], [6.391, 6.495, 11.302], [1.474, 7.513, 7.659], [9.872, 5.691, 13.352], [8.383, 5.905, 6.106], [7.542, 0.557, 7.881], [5.347, 9.317, 7.633], [9.937, 8.491, 5.896], [5.214, 8.133, 8.747], [2.143, 9.734, 5.822], [1.938, 1.577, 12.404], [5.106, 8.504, 12.368], [4.137, 8.163, 9.89], [10.234, 9.88, 10.832], [5.153, 6.782, 7.832], [8.458, 3.424, 7.972], [3.55, 10.306, 11.358], [2.932, 2.97, 8.886], [6.435, 1.257, 16.28], [5.375, 6.476, 6.235], [9.221, 8.758, 14.542], [8.534, 5.994, 7.732], [2.548, 7.905, 11.788], [9.028, 3.075, 6.474], [7.791, 8.514, 12.281], [9.831, 5.004, 9.725], [8.937, 9.77, 5.986], [1.257, 5.791, 11.244], [9.098, 7.178, 5.36], [3.725, 9.862, 5.381], [1.899, 6.135, 6.879], [9.022, 10.038, 9.795], [8.52, 4.809, 8.842], [6.454, 7.609, 12.458], [2.922, 4.879, 6.64], [5.168, 9.394, 6.004], [10.449, 7.977, 7.351], [8.564, 9.548, 13.249], [0.84, 8.941, 5.117], [6.688, 8.715, 9.414], [1.079, 0.221, 10.405], [9.708, 10.34, 12.363], [2.45, 0.946, 11.03], [6.382, 10.398, 5.571], [2.355, 1.893, 7.833], [1.382, 7.332, 10.805], [3.377, 1.974, 10.1], [6.693, 4.91, 11.176], [8.192, 1.866, 5.777], [5.963, 2.578, 15.378], [2.261, 3.598, 5.849], [1.703, 7.301, 9.225], [8.988, 4.465, 5.622], [0.602, 4.478, 10.564], [9.346, 4.235, 12.86], [4.244, 2.768, 23.315], [9.563, 9.36, 17.705], [2.955, 4.521, 23.685], [5.778, 8.206, 18.225], [1.578, 4.52, 22.216], [0.456, 9.77, 21.919], [8.236, 6.263, 21.725], [8.23, 9.765, 21.724], [4.326, 4.666, 19.553], [4.24, 9.768, 23.316], [4.154, 5.676, 14.909], [5.709, 6.269, 21.918], [5.394, 8.018, 23.736], [7.068, 4.566, 20.07], [2.982, 9.768, 21.733], [5.914, 4.33, 18.345], [4.34, 7.992, 19.72], [0.486, 8.054, 18.467], [7.124, 2.729, 18.338], [8.2, 8.017, 23.677], [7.128, 0.951, 20.1], [4.375, 2.338, 15.152], [1.577, 8.021, 22.217], [7.096, 9.949, 18.074], [2.949, 1.018, 23.687], [3.081, 9.869, 19.58], [1.802, 8.099, 20.113], [4.246, 6.268, 23.313], [10.006, 2.937, 17.996], [6.829, 4.52, 22.21], [9.638, 0.902, 19.416], [10.641, 8.021, 23.74], [5.396, 4.519, 23.738], [2.952, 8.021, 23.689], [2.056, 4.49, 16.874], [1.804, 4.442, 19.98], [9.489, 9.768, 23.308], [2.986, 6.272, 21.732], [0.458, 2.77, 21.919], [5.705, 9.77, 21.92], [4.386, 1.06, 19.902], [9.491, 2.769, 23.309], [5.793, 1.06, 18.431], [0.256, 0.898, 17.592], [5.392, 1.02, 23.74], [3.12, 2.643, 19.593], [8.199, 1.021, 23.673], [10.639, 1.019, 23.737], [0.517, 4.603, 18.411], [9.598, 8.015, 19.929], [8.202, 4.522, 23.686], [7.058, 8.045, 19.915], [6.822, 1.02, 22.208], [8.232, 2.777, 21.725], [8.467, 9.744, 19.599], [0.461, 6.271, 21.924], [10.643, 4.518, 23.739], [1.944, 6.542, 18.199], [1.575, 1.02, 22.215], [9.49, 6.267, 23.311], [1.84, 3.494, 14.468], [9.876, 6.27, 18.062], [6.825, 8.02, 22.207], [4.553, 9.872, 18.05], [3.259, 6.358, 19.704], [8.304, 5.972, 15.751], [1.904, 1.004, 20.175], [2.984, 2.766, 21.733], [8.382, 6.251, 19.573], [5.706, 2.77, 21.92], [8.631, 2.718, 19.621], [9.573, 4.556, 19.895], [6.572, 8.234, 16.291], [6.882, 6.159, 18.068], [6.492, 6.819, 13.849], [0.694, 2.092, 13.88], [6.58, 2.751, 13.904], [1.61, 9.783, 18.114], [9.772, 6.838, 14.917], [6.131, 4.062, 16.197], [2.72, 2.669, 16.124], [7.54, 10.493, 14.038], [2.772, 6.231, 16.247], [4.547, 4.678, 13.205], [1.343, 1.233, 15.653], [1.072, 7.161, 15.766], [9.32, 0.914, 16.2], [6.334, 6.28, 15.748], [4.516, 6.685, 17.305], [1.949, 2.173, 18.005], [7.884, 10.156, 16.053], [4.503, 2.71, 17.944], [6.6, 1.626, 12.195], [9.44, 3.087, 13.976]]}, "run_times": ["melt and quench of 2 cells with the learned potential PET-MAD, 64 runs (166 atoms): 2,075 to 6,027 s each on 4 vCPUs (AMD EPYC, Intel Xeon).", "r²SCAN relaxation, 120 runs (166 atoms): 161 to 1,134 s each on 16 vCPUs (AMD EPYC, Intel Xeon).", "HSE06 single point, 3 runs (166 atoms): 475 to 554 s each on 16 vCPUs (AMD EPYC)."]}